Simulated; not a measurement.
{"formula": "La6Mg5Zn", "space_group": "Cmmm", "property": "Bader charges", "method": {"name": "r²SCAN, with Bader's analysis of the density", "program": "our DFT code", "known_error": "In our tests on over 100 crystals, our DFT code's and VASP's mean charges of an element differed by 0.01 e in the median, and by about 0.3 e at most, in perchlorates, where our DFT code's match a calculation with all the electrons."}, "notes": ["Sites are numbered by element in the order of the structure's list, and are given only where an element's atoms differ by 0.05 e or more.", "A Bader charge is not an oxidation state: in a salt it's usually smaller, and in an alloy it also counts how the atoms share the space.", "Our own script averages the atoms' charges, and gives any maximum of the density on a bond between two like atoms of a non-metal or metalloid to those atoms.", "Electrons between the atoms, as in an electride, count as an atom's unless the density has a maximum there."], "values": {"mean_charges_e": {"La": 0.7, "Mg": -0.57, "Zn": -1.38}, "charges_of_unlike_sites_e": {"La1": 0.77, "La2": 0.67, "Mg1": -0.61, "Mg2": -0.55, "Mg3": -0.56}, "mean_basin_volumes_Å3": {"La": 31.7, "Mg": 29.0, "Zn": 31.7}}, "structure": {"cell": {"a": 5.554, "b": 16.699, "c": 7.908}, "sites": [["La", "4k", 0, 0, 0.2647], ["La", "8n", 0, 0.339, 0.2578], ["Mg", "2b", 0.5, 0, 0], ["Mg", "4i", 0, 0.1692, 0], ["Mg", "4j", 0, 0.1734, 0.5], ["Zn", "2c", 0.5, 0, 0.5]], "relaxed_in": "r²SCAN", "starting_structure": "a calculated one from the Alexandria database"}, "ground_state": {"method": "r²SCAN", "program": "our DFT code", "energy_above_hull_meV_per_atom": 11, "magnetic_order": "none"}, "run_times": {"this_property": ["Our DFT code, r²SCAN single point with Bader charges (12 atoms, 300 k-points): 15 s on 16 vCPUs (AMD EPYC)."]}}